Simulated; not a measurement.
{"formula": "CsPaAs2", "space_group": "R-3m", "property": "orbital make-up of the electronic states", "method": {"name": "r²SCAN+rVV10, with Löwdin's projections of the states", "program": "our DFT code", "known_error": "In our tests on 61 crystals, our DFT code and VASP agreed within 0.05 eV on a centre and 1 point on a share nine times in ten, but another choice of orbitals often changes a share by 10 to 60% of itself, and typically moves a centre by 0.1 eV, or by 0.3 for an early metal's d and 0.7 for a metal's p."}, "notes": ["Our DFT code projects the states on free atoms' orbitals, made orthogonal by Löwdin's method, and our own script averages over energy, so counts and shares are approximate.", "A shell's centre is the mean energy of the middle 80% of its filled states, over all its element's atoms, and its marks are the means around their 10% and 90% points. Its count includes its share of the bonds, so a formally empty shell has one too.", "Energies are from the valence-band top, and states are counted down to −12 eV, or −17 for Cs 5p, Pa 6d, As 4s and As 4p. A shell may have gaps between its marks, so its centre is a mean and needn't be a level. Weight in a distant band can pull a mark far out, and the centre too.", "In reality the 5f states of Pa are much changed by spin–orbit coupling and by correlation, which are left out, so their figures are only a rough guide.", "The shares of the highest filled and the lowest empty state are means over any states that are degenerate with them. Those within 0.3 eV can differ, since a flatter band nearby can outweigh that state.", "The rest of the states lies in shells that aren't named, such as most elements' outer s, or in no orbital, as between the atoms. Most metals' empty p shells aren't projected on, so their neighbours' counts and shares take in part of that weight.", "The empty d shell of Cs isn't projected on, so the other atoms' shares take in part of that weight.", "The d shell of Pa is wide enough to take in part of the neighbours' states, so its weight in the filled states can be too high.", "These states are calculated without spin–orbit coupling, which would split Cs 5p.", "The remaining notes are on the crystal's structure and ground state.", "Few compounds of Pa have been made, so a missing competing phase is likelier than usual.", "The gap in r²SCAN+rVV10 is typically 20 to 30% too narrow, by our tests."], "structure": {"cell": {"a": 4.27, "c": 24.914}, "sites": [["Cs", "3a", 0, 0, 0], ["Pa", "3b", 0, 0, 0.5], ["As", "6c", 0, 0, 0.2241]], "relaxed_in": "r²SCAN+rVV10", "starting_structure": "a calculated one from the Alexandria database"}, "values": {"filled_shells": {"Cs 5p": {"electrons_per_atom": 5.9, "centre_eV": -8.82, "lower_mark_eV": -9.6, "upper_mark_eV": -8.4}, "Pa 6d": {"electrons_per_atom": 2.9, "centre_eV": null, "lower_mark_eV": null, "upper_mark_eV": -0.8}, "Pa 5f": {"electrons_per_atom": 1.6, "centre_eV": -0.51, "lower_mark_eV": -2.2, "upper_mark_eV": -0.1}, "As 4s": {"electrons_per_atom": 1.5, "centre_eV": -9.21, "lower_mark_eV": -10.0, "upper_mark_eV": -7.6}, "As 4p": {"electrons_per_atom": 3.7, "centre_eV": -1.2, "lower_mark_eV": -2.5, "upper_mark_eV": -0.2}}, "shares_within_0.3_eV_of_the_valence_band_top_percent": {"As 4p": 61, "Pa 5f": 33, "Pa 6d": 2, "the rest": 4}, "shares_within_0.3_eV_of_the_conduction_band_bottom_percent": {"Pa 5f": 89, "Pa 6d": 7, "As 4p": 2, "the rest": 3}, "shares_of_the_highest_filled_state_percent": {"As 4p": 57, "Pa 5f": 38, "Pa 6d": 1, "the rest": 4}, "shares_of_the_lowest_empty_state_percent": {"Pa 5f": 94, "the rest": 6}}, "ground_state": {"method": "r²SCAN+rVV10", "program": "our DFT code", "energy_above_hull_meV_per_atom": 0, "magnetic_order": "none"}, "notes_on_the_results": {"notes": ["Part of Pa 6d lies far down, among the s bands, which pull its lower mark down to −9.4 eV, and can pull its centre too, which comes out at −2.66 eV, so neither is given as a value.", "The highest energy at which Cs 5p holds most of the states is −7.98 eV, with no empty range between that and the next filled states."]}, "run_times": {"this_property": ["Our DFT code, r²SCAN+rVV10 single point with density of states (4 atoms, 7×7×7 k-mesh, 15×15×15 k-mesh for the density of states): 16 s on 16 vCPUs (Intel Xeon)."]}}